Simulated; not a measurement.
{"material": "ZrO2 with C on 3.12% of the anion sites and compensating vacancies on 3.12% of the O sites, stress-free", "wanted": "its permittivity, stiffness and piezoelectric constants", "series": ["Fluorite oxides with 2 C on anion sites and 2 anion vacancies, in a cell of 32 formula units, stress-free: the host changes", "ZrO2 with n C on anion sites and n anion vacancies, in a cell of 32 formula units, stress-free: the number n changes"], "method": "Plane-wave PAW DFT in our DFT code, at 0 K, in a neutral periodic cell of 32 formula units, Zr32C2O60, with a smooth cutoff centred at 570 eV (510 in HSE06). Structures were searched with the learned potential PET-MAD, and relaxed on the forces of r²SCAN+rVV10. Vacancies and guest anions are on the lowest sites that a search of each stress-free phase found. The search for the tetragonal phase leans against forms in which Hf and Zr lose their eighth bond, so such a form can lie lower. The cell's edges are relaxed and its angles held, but for the monoclinic one. Values in r²SCAN, PBEsol, LDA and HSE06 are each relaxed again in that functional, on its own lattice. Gaps are between the last filled and the first empty level on four k-points that include Γ, after a search for lower electronic states. Optical permittivities and Born charges are by perturbation theory, on k-points that our DFT code refines. The ions' harmonic response, the stiffness and the Berry phases are by finite differences on the k-point (¼, ¼, ¼), and in HSE06 on those four points.", "definitions": "Permittivities are relative and at fixed strain, stiffnesses are at fixed field, and piezoelectric constants are the proper ones. All are those of one domain, with no part from moving walls, hopping defects or a change of phase. Axes 1, 2 and 3 are x, y and z, which lie along or near each cell's a, b and c. In the polar phase a is the long axis, and c points along the polarisation as counted from the fluorite structure. The tetragonal phase has a cell like the fluorite's, and its fourfold axis is that of its largest shift, which is usually a. d33f is along c, with the plane across it clamped. A mean is a third of the trace. The effective polar frequency is that at which one vibration with all the Born charges' strength would give the ions' part of the permittivity. The shifts are means along axis 3, for a field or a strain along it, and linearity is tested only there. Coordinations are Hoppe's effective ones.", "known_errors": ["Mean errors of r²SCAN+rVV10 against measurements at room temperature, with marks that were set beforehand: monoclinic and polar fluorites' static permittivity, 17% on 4 values (mark 25%); bulk yttria-stabilised zirconia's static permittivity, 21% on 4 values (mark 20%) and 44% on 1 change with doping, which misses; doped tetragonal and cubic films' static permittivity, 41% on 6 values (mark 25%), which misses; yttria-stabilised zirconia's optical permittivity, 9% on 1 value (mark 10%).", "For HfO2 and its alloys alone, the sizes were off by these amounts: static permittivity −31 to +145% (8 values).", "For ZrO2 and its alloys alone, the sizes were off by these amounts: static permittivity −11 to +27% (6 values); optical permittivity +9% (1 value).", "Laboratories differ by up to about half on these permittivities. Stiffnesses, piezoelectric constants, strained films and uncompensated vacancies weren't checked against measurements.", "Against denser k-meshes, in one or two doped cells, the semilocal permittivities, stiffnesses and e33 moved by 0.2% at most, and the shears' e by under 2%, but the one k-point splits tetragonal HfO2's two equal principal values by up to 6%.", "In 16 polar cells VASP, along our DFT code's patterns of shifts, differed on average by 2.9% in the ions' part of ε33, 3.7% in e33 and 0.6% in C33.", "In 3 doped hafnias, the standard deviation between two or three quasi-random arrangements was 0 to 2% in the monoclinic phase's mean static permittivity, 1 to 5% in the polar one's, 18 to 39% in the tetragonal one's and 7 to 43% in e33.", "In 5 doped zirconias, the standard deviation between two or three quasi-random arrangements was 0 to 1% in the monoclinic phase's mean static permittivity, 1 to 10% in the polar one's, 2 to 7% in the tetragonal one's and 3 to 32% in e33."], "phases": {"polar orthorhombic (Pca2₁)": {"mean_static_permittivity": {"r²SCAN+rVV10": 27.0, "r²SCAN": 27.5, "PBEsol": 28.2, "LDA": 27.1, "HSE06": 26.4}, "static_permittivity_11_22_33": {"r²SCAN+rVV10": [22.3, 27.9, 30.7], "r²SCAN": [22.8, 28.8, 31.1], "PBEsol": [23.6, 29.7, 31.2], "LDA": [22.4, 28.1, 30.7], "HSE06": [22.0, 27.4, 29.7]}, "mean_optical_permittivity": {"r²SCAN+rVV10": 5.33, "r²SCAN": 5.3, "PBEsol": 5.83, "LDA": 5.82, "HSE06": 4.92}, "e33_C_per_m2": {"r²SCAN+rVV10": -0.82, "r²SCAN": -0.69, "PBEsol": -0.78, "LDA": -0.88, "HSE06": -0.64}, "e31_C_per_m2": {"r²SCAN+rVV10": -0.69, "r²SCAN": -1.0, "PBEsol": -0.62, "LDA": 0.0, "HSE06": -1.07}, "e32_C_per_m2": {"r²SCAN+rVV10": -1.28, "r²SCAN": -1.27, "PBEsol": -1.17, "LDA": -1.07, "HSE06": -1.19}, "e15_C_per_m2": {"r²SCAN+rVV10": -0.03, "r²SCAN": -0.08, "PBEsol": -0.03, "LDA": 0.08, "HSE06": -0.1}, "e24_C_per_m2": {"r²SCAN+rVV10": 0.93, "r²SCAN": 0.9, "PBEsol": 0.96, "LDA": 1.05, "HSE06": 0.81}, "d33_pm_per_V": {"r²SCAN+rVV10": -1.0, "r²SCAN": -0.4, "PBEsol": -1.0, "LDA": -1.8, "HSE06": -0.3}, "d31_pm_per_V": {"r²SCAN+rVV10": -0.2, "r²SCAN": -1.6, "PBEsol": -0.1, "LDA": 2.3, "HSE06": -2.0}, "d32_pm_per_V": {"r²SCAN+rVV10": -2.8, "r²SCAN": -2.6, "PBEsol": -2.7, "LDA": -2.9, "HSE06": -2.2}, "d15_pm_per_V": {"r²SCAN+rVV10": -0.3, "r²SCAN": -1.1, "PBEsol": -0.4, "LDA": 1.2, "HSE06": -1.4}, "d24_pm_per_V": {"r²SCAN+rVV10": 13.1, "r²SCAN": 12.7, "PBEsol": 14.3, "LDA": 15.5, "HSE06": 10.9}, "d33f_pm_per_V": {"r²SCAN+rVV10": -2.03, "r²SCAN": -1.71, "PBEsol": -2.01, "LDA": -2.1, "HSE06": -1.52}, "C11_C22_C33_GPa": {"r²SCAN+rVV10": [356, 397, 395], "r²SCAN": [341, 393, 393], "PBEsol": [346, 383, 380], "LDA": [371, 406, 400], "HSE06": [342, 406, 406]}, "C23_C13_C12_GPa": {"r²SCAN+rVV10": [136, 114, 143], "r²SCAN": [134, 107, 134], "PBEsol": [134, 115, 141], "LDA": [145, 130, 159], "HSE06": [136, 104, 133]}, "C44_C55_C66_GPa": {"r²SCAN+rVV10": [72, 74, 102], "r²SCAN": [72, 70, 99], "PBEsol": [68, 70, 98], "LDA": [70, 75, 104], "HSE06": [75, 70, 100]}, "Hill_bulk_and_shear_moduli_GPa": {"r²SCAN+rVV10": [214, 97], "r²SCAN": [207, 95], "PBEsol": [209, 92], "LDA": [226, 96], "HSE06": [210, 97]}, "gap_eV": {"r²SCAN+rVV10": 2.51, "r²SCAN": 2.55, "PBEsol": 2.2, "LDA": 2.17, "HSE06": 3.32}, "lattice_constants_A": {"r²SCAN+rVV10": [5.244, 5.088, 5.106], "r²SCAN": [5.26, 5.098, 5.119], "PBEsol": [5.229, 5.076, 5.093], "LDA": [5.183, 5.042, 5.055], "HSE06": [5.242, 5.082, 5.103]}, "what_explains_them_in_r²SCAN+rVV10": {"volume_per_cation_site_A3": 34.06, "density_g_per_cm3": 5.946, "by_element": {"Zr": {"coordination": 6.5, "bond_A": 2.148, "bader_charge_e": 2.65, "mean_born_charge_e": 5.31, "shift_against_O_pm_per_MV_per_cm": 1.08, "shift_against_O_pm_per_percent_of_strain": -0.78}, "O": {"coordination": 3.4, "bond_A": 2.147, "bader_charge_e": -1.35, "mean_born_charge_e": -2.72}, "C": {"coordination": 3.9, "bond_A": 2.175, "bader_charge_e": -1.92, "mean_born_charge_e": -3.52, "shift_against_O_pm_per_MV_per_cm": 0.31, "shift_against_O_pm_per_percent_of_strain": -1.14}}, "largest_shear_stress_that_the_held_shape_leaves_GPa": 0.7, "anions'_mean_polar_shift_A": 0.24, "vacancies'_and_guest_anions'_sites": [{"what": "anion vacancy", "bonded_sites": ["Zr", "Zr", "Zr"], "nearest_vacancy_A": 3.0}, {"what": "C", "bonded_sites": ["Zr", "Zr", "Zr"], "nearest_vacancy_A": 2.7}, {"what": "C", "bonded_sites": ["Zr", "Zr", "Zr", "Zr"], "nearest_vacancy_A": 2.5}, {"what": "anion vacancy", "bonded_sites": ["Zr", "Zr", "Zr"], "nearest_vacancy_A": 3.0}], "effective_polar_frequency_per_cm": 296, "ions'_part_of_the_permittivity_33": {"linear": 25.4, "between fields of ±1 MV/cm": 25.5}, "with_the_ions_clamped": {"e33_C_per_m2": 0.58, "C33_GPa": 427}, "ions'_part_of_e33_C_per_m2": {"linear": -1.41, "between strains of ±0.5%": -1.41}}}, "tetragonal (P4₂/nmc)": {"mean_static_permittivity": {"r²SCAN+rVV10": 40.9, "r²SCAN": 45.7, "PBEsol": 44.2, "LDA": 37.1, "HSE06": 43.3}, "static_permittivity's_principal_values": {"r²SCAN+rVV10": [21.1, 48.3, 53.4], "r²SCAN": [21.1, 54.6, 61.5], "PBEsol": [22.7, 52.3, 57.6], "LDA": [23.0, 42.2, 46.1], "HSE06": [21.1, 51.4, 57.6]}, "mean_optical_permittivity": {"r²SCAN+rVV10": 5.39, "r²SCAN": 5.36, "PBEsol": 5.91, "LDA": 5.92, "HSE06": 4.98}, "Hill_bulk_and_shear_moduli_GPa": {"r²SCAN+rVV10": [197, 72]}, "gap_eV": {"r²SCAN+rVV10": 2.94, "r²SCAN": 2.97, "PBEsol": 2.53, "LDA": 2.44, "HSE06": 3.83}, "lattice_constants_A": {"r²SCAN+rVV10": [5.157, 5.102, 5.095], "r²SCAN": [5.179, 5.113, 5.107], "PBEsol": [5.137, 5.088, 5.082], "LDA": [5.079, 5.05, 5.043], "HSE06": [5.155, 5.095, 5.089]}, "share_of_Hf_and_Zr_with_eight_bonds_of_those_that_vacancies_allow": {"r²SCAN+rVV10": 1.0, "r²SCAN": 1.0, "PBEsol": 1.0, "LDA": 1.0, "HSE06": 1.0}, "what_explains_them_in_r²SCAN+rVV10": {"volume_per_cation_site_A3": 33.52, "density_g_per_cm3": 6.043, "by_element": {"Zr": {"coordination": 6.7, "bond_A": 2.165, "bader_charge_e": 2.66, "mean_born_charge_e": 5.4, "shift_against_O_pm_per_MV_per_cm": 1.67}, "O": {"coordination": 3.5, "bond_A": 2.164, "bader_charge_e": -1.35, "mean_born_charge_e": -2.76}, "C": {"coordination": 4.0, "bond_A": 2.167, "bader_charge_e": -1.95, "mean_born_charge_e": -3.62, "shift_against_O_pm_per_MV_per_cm": 0.31}}, "largest_shear_stress_that_the_held_shape_leaves_GPa": 0.2, "anions'_mean_tetragonal_shift_along_a_b_c_A": [0.21, 0.0, 0.0], "vacancies'_and_guest_anions'_sites": [{"what": "anion vacancy", "bonded_sites": ["Zr", "Zr", "Zr", "Zr"], "nearest_vacancy_A": 5.7}, {"what": "C", "bonded_sites": ["Zr", "Zr", "Zr", "Zr"], "nearest_vacancy_A": 2.6}, {"what": "anion vacancy", "bonded_sites": ["Zr", "Zr", "Zr", "Zr"], "nearest_vacancy_A": 5.7}, {"what": "C", "bonded_sites": ["Zr", "Zr", "Zr", "Zr"], "nearest_vacancy_A": 2.6}], "effective_polar_frequency_per_cm": 235, "ions'_part_of_the_permittivity_33": {"linear": 42.8, "between fields of ±1 MV/cm": 42.7}}}, "monoclinic (P2₁/c)": {"mean_static_permittivity": {"r²SCAN+rVV10": 19.7, "r²SCAN": 20.1, "PBEsol": 20.6, "LDA": 19.4, "HSE06": 19.3}, "static_permittivity's_principal_values": {"r²SCAN+rVV10": [17.4, 20.7, 20.9], "r²SCAN": [17.9, 21.2, 21.3], "PBEsol": [18.3, 21.6, 21.9], "LDA": [17.2, 20.3, 20.7], "HSE06": [17.4, 20.2, 20.4]}, "mean_optical_permittivity": {"r²SCAN+rVV10": 5.12, "r²SCAN": 5.09, "PBEsol": 5.58, "LDA": 5.58, "HSE06": 4.73}, "Hill_bulk_and_shear_moduli_GPa": {"r²SCAN+rVV10": [207, 90]}, "gap_eV": {"r²SCAN+rVV10": 2.66, "r²SCAN": 2.68, "PBEsol": 2.33, "LDA": 2.26, "HSE06": 3.47}, "lattice_constants_A": {"r²SCAN+rVV10": [5.339, 5.16, 5.215], "r²SCAN": [5.355, 5.175, 5.222], "PBEsol": [5.324, 5.152, 5.205], "LDA": [5.281, 5.113, 5.168], "HSE06": [5.338, 5.167, 5.202]}, "what_explains_them_in_r²SCAN+rVV10": {"angles_deg": [90.0, 90.0, 99.6], "volume_per_cation_site_A3": 35.42, "density_g_per_cm3": 5.719, "by_element": {"Zr": {"coordination": 6.5, "bond_A": 2.143, "bader_charge_e": 2.64, "mean_born_charge_e": 5.22, "shift_against_O_pm_per_MV_per_cm": 0.57}, "O": {"coordination": 3.4, "bond_A": 2.143, "bader_charge_e": -1.34, "mean_born_charge_e": -2.67}, "C": {"coordination": 3.9, "bond_A": 2.156, "bader_charge_e": -1.91, "mean_born_charge_e": -3.54, "shift_against_O_pm_per_MV_per_cm": 0.1}}, "largest_shear_stress_that_the_held_shape_leaves_GPa": 0.2, "vacancies'_and_guest_anions'_sites": [{"what": "C", "bonded_sites": ["Zr", "Zr", "Zr", "Zr"], "nearest_vacancy_A": 2.5}, {"what": "anion vacancy", "bonded_sites": ["Zr", "Zr", "Zr"], "nearest_vacancy_A": 6.2}, {"what": "anion vacancy", "bonded_sites": ["Zr", "Zr", "Zr"], "nearest_vacancy_A": 6.2}, {"what": "C", "bonded_sites": ["Zr", "Zr", "Zr", "Zr"], "nearest_vacancy_A": 2.5}], "effective_polar_frequency_per_cm": 354, "ions'_part_of_the_permittivity_33": {"linear": 15.4, "between fields of ±1 MV/cm": 15.5}}}}, "changes": {"from": "ZrO2, stress-free", "the polar phase's mean static permittivity": {"r²SCAN+rVV10": 2.0, "r²SCAN": 1.7, "PBEsol": 1.8, "LDA": 2.6, "HSE06": 1.6, "methods_agree_on_the_sign": "yes"}, "the polar phase's e33, in C/m²": {"r²SCAN+rVV10": 0.84, "r²SCAN": 0.79, "PBEsol": 0.78, "LDA": 0.9, "HSE06": 0.77, "methods_agree_on_the_sign": "yes"}, "the polar phase's d33 with its plane clamped, in pm/V": {"r²SCAN+rVV10": 2.4, "r²SCAN": 2.19, "PBEsol": 2.28, "LDA": 2.66, "HSE06": 2.04, "methods_agree_on_the_sign": "yes"}, "the tetragonal phase's mean static permittivity": {"r²SCAN+rVV10": -7.8, "r²SCAN": -11.1, "PBEsol": -7.3, "LDA": -3.1, "HSE06": -9.0, "methods_agree_on_the_sign": "yes"}, "the monoclinic phase's mean static permittivity": {"r²SCAN+rVV10": -0.1, "r²SCAN": 0.0, "PBEsol": 0.0, "LDA": -0.1, "HSE06": 0.1, "methods_agree_on_the_sign": "too close to tell"}}, "r²SCAN+rVV10_structure_of_the_polar_phase": {"cell_A": [[10.489, 0.0, 0.0], [0.0, 10.175, 0.0], [0.0, 0.0, 10.213]], "fractional_positions": {"Zr": "0.9858 0.9932 0.0030; 0.9902 0.9937 0.5042; 0.0153 0.7537 0.7451; 0.0145 0.7580 0.2503; 0.9836 0.4940 0.9977; 0.9928 0.4822 0.4929; 0.0188 0.2588 0.7496; 0.9977 0.2640 0.2424; 0.7656 0.9939 0.7511; 0.7675 0.9913 0.2520; 0.7337 0.7595 0.9966; 0.7412 0.7564 0.5024; 0.7669 0.4932 0.7497; 0.7597 0.4945 0.2488; 0.7300 0.2623 0.0043; 0.7327 0.2591 0.5035; 0.4874 0.9965 0.9978; 0.4962 0.9970 0.4842; 0.5139 0.7614 0.7446; 0.5182 0.7542 0.2485; 0.4826 0.4919 0.0036; 0.4883 0.4963 0.5003; 0.5160 0.2598 0.7555; 0.4990 0.2540 0.2631; 0.2558 0.9863 0.7615; 0.2731 0.9772 0.2472; 0.2332 0.7537 0.9997; 0.2379 0.7579 0.4979; 0.2666 0.4912 0.7530; 0.2579 0.4891 0.2517; 0.2338 0.2581 0.0058; 0.2441 0.2679 0.4919", "O": "0.8639 0.8593 0.8740; 0.8905 0.8594 0.6242; 0.8699 0.8576 0.3750; 0.8845 0.8606 0.1247; 0.9325 0.5912 0.8204; 0.8183 0.5904 0.5734; 0.9325 0.5906 0.3174; 0.8153 0.5954 0.0694; 0.8645 0.3556 0.8724; 0.8885 0.3522 0.6206; 0.8532 0.3578 0.3708; 0.8767 0.3649 0.1197; 0.9329 0.0945 0.8288; 0.8286 0.0977 0.5796; 0.9350 0.0954 0.3334; 0.8246 0.1026 0.0852; 0.6112 0.8930 0.8708; 0.6453 0.8905 0.6243; 0.6205 0.8902 0.3704; 0.6382 0.8970 0.1211; 0.6818 0.6610 0.8172; 0.5665 0.6666 0.5684; 0.6835 0.6580 0.3248; 0.5673 0.6598 0.0699; 0.6158 0.3949 0.8769; 0.6360 0.3940 0.6264; 0.6122 0.3884 0.3777; 0.6285 0.3962 0.1265; 0.6777 0.1538 0.8355; 0.5703 0.1538 0.5888; 0.6620 0.1425 0.3397; 0.5666 0.1577 0.0829; 0.3616 0.8554 0.8724; 0.3857 0.8915 0.6208; 0.3755 0.8483 0.3702; 0.3877 0.8571 0.1220; 0.4348 0.5937 0.8229; 0.3237 0.6013 0.5806; 0.4335 0.5953 0.3209; 0.3156 0.5899 0.0688; 0.3652 0.3577 0.8782; 0.3872 0.3577 0.6265; 0.3708 0.3790 0.3785; 0.3778 0.3544 0.1290; 0.4240 0.0947 0.8195; 0.3223 0.0896 0.0745; 0.1125 0.8910 0.8736; 0.1403 0.8855 0.6261; 0.1215 0.9023 0.3731; 0.1329 0.8885 0.1208; 0.1805 0.6561 0.8232; 0.0696 0.6572 0.5666; 0.1825 0.6637 0.3211; 0.0649 0.6592 0.0716; 0.1146 0.3896 0.8737; 0.1358 0.3954 0.6299; 0.1269 0.3969 0.1147; 0.1792 0.1538 0.8356; 0.1056 0.1384 0.5855; 0.0796 0.1480 0.0934", "C": "0.3664 0.1195 0.3718; 0.1198 0.3655 0.3688"}}, "run_times": ["one phase's search with PET-MAD, and its r²SCAN+rVV10 relaxations in our DFT code, 6 runs (94 atoms): 1,084 to 5,432 s each on 8 vCPUs (AMD EPYC, Intel Xeon).", "r²SCAN+rVV10 relaxations and responses to fields and strains, for 3 phases, in our DFT code (94 atoms): 5,627 s on 16 vCPUs (Intel Xeon).", "the phases relaxed again in r²SCAN, in our DFT code, with steps from PET-MAD (94 atoms): 253 s on 8 vCPUs (Intel Xeon).", "r²SCAN relaxations and responses to fields and strains, for 3 phases, in our DFT code (94 atoms): 4,966 s on 16 vCPUs (Intel Xeon).", "the phases relaxed again in PBEsol, in our DFT code, with steps from PET-MAD (94 atoms): 184 s on 8 vCPUs (Intel Xeon).", "PBEsol relaxations and responses to fields and strains, for 3 phases, in our DFT code (94 atoms): 1,138 s on 16 vCPUs (AMD EPYC).", "the phases relaxed again in LDA, in our DFT code, with steps from PET-MAD (94 atoms): 227 s on 8 vCPUs (Intel Xeon).", "LDA relaxations and responses to fields and strains, for 3 phases, in our DFT code (94 atoms): 1,972 s on 16 vCPUs (Intel Xeon).", "HSE06 relaxations and responses to fields and strains, for 3 phases, in our DFT code (94 atoms): 20,007 s on 16 vCPUs (Intel Xeon)."]}